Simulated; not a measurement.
{"series": "Knocking Cl, kicked with any ligands of its own, off bare Ge(100), with buckled dimers (p(2×2)), along the normal, after a modification (added HCl)", "what_changes": "the coverage, and with it the site", "about": "These values are gathered from the members' own records, and the series may have further members that aren't given here. A pair of members is compared in the methods that have both. The methods disagree on it if two put it in opposite orders, each by more than any stated margin, and it's otherwise too close to tell if one is within that margin. Signs are counted likewise. A percentage is null where the mean size is within the margin. Agreement between methods doesn't show that they're right.", "quantities": [{"quantity": "the least kick that takes it off, in eV", "methods_and_checks": ["Molecular dynamics in r²SCAN in VASP, on few k-points, with each threshold found to within 3%. Where surfaces are compared, each has one site, chosen for its few bonds to the host, and beside a foreign atom if any is. It needn't be the easiest site. A group's atoms all get the same velocity, and the threshold for a recoil of just one of them could be quite different. A sample was searched again in other functionals. Three thresholds in r²SCAN were checked against electron-beam damage. A threshold's largest part is the energy to free an atom, which was checked by 24 elements' cohesive energies, without zero-point or spin–orbit terms. In r²SCAN those are a mean of 0.36 eV (6%) off, and the differences between elements 0.51 eV (25%), of which 94% have the right sign. The three thresholds meet the marks that were set beforehand, but those differences miss theirs, of 20%, so a comparison between elemental solids is rough."], "members": [{"member": "1 in the cell, or 0.8 per nm²: Cl from atom 72, with 1 bond to Ge", "r²SCAN": 3.93}, {"member": "2 in the cell, or 1.6 per nm²: Cl from atom 74, with 1 bond to Ge", "r²SCAN": 3.95, "PBEsol": 4.16, "RPBE": 3.63}, {"member": "4 in the cell, or 3.1 per nm²: Cl from atom 53, with 1 bond to Ge", "r²SCAN": 3.96}, {"member": "6 in the cell, or 4.7 per nm²: Cl from atom 83, with 1 bond to Ge", "r²SCAN": 4.06}, {"member": "8 in the cell, or 6.3 per nm²: Cl from atom 72, with 1 bond to Ge", "r²SCAN": 4.78}]}, {"quantity": "the frozen removal energy, in eV", "methods_and_checks": ["In VASP, on few k-points. The energy to take the kicked atoms far away with every atom frozen, theirs and the slab's, as single points on the r²SCAN structure. The slab and the free atoms are each neutral, and each the lowest that a few starting spins led to. The other methods start from r²SCAN's electronic states, and only rVV10 has long-range dispersion. Nothing relaxes, so it's more than a desorption energy. It can't be measured."], "members": [{"member": "1 in the cell, or 0.8 per nm²: Cl from atom 72, with 1 bond to Ge", "r²SCAN": 3.64, "r²SCAN+rVV10": 3.72, "PBEsol": 3.89, "RPBE": 3.43, "HSE06": 3.66}, {"member": "2 in the cell, or 1.6 per nm²: Cl from atom 74, with 1 bond to Ge", "r²SCAN": 3.64, "r²SCAN+rVV10": 3.72, "PBEsol": 3.89, "RPBE": 3.42, "HSE06": 3.65}, {"member": "4 in the cell, or 3.1 per nm²: Cl from atom 53, with 1 bond to Ge", "r²SCAN": 3.63, "r²SCAN+rVV10": 3.72, "PBEsol": 3.88, "RPBE": 3.4, "HSE06": 3.63}, {"member": "6 in the cell, or 4.7 per nm²: Cl from atom 83, with 1 bond to Ge", "r²SCAN": 3.69, "r²SCAN+rVV10": 3.8, "PBEsol": 3.97, "RPBE": 3.44, "HSE06": 3.7}, {"member": "8 in the cell, or 6.3 per nm²: Cl from atom 72, with 1 bond to Ge", "r²SCAN": 3.79, "r²SCAN+rVV10": 3.87, "PBEsol": 4.04, "RPBE": 3.52, "HSE06": 3.78}], "agreement": {"margin": 0.1, "all methods": {"on_each_member's_sign": {"agree": 5, "disagree": 0}, "on_each_pair's_order": {"agree": 1, "disagree": 0, "too_close_to_tell": 9}}, "r²SCAN+rVV10 against r²SCAN": {"on_each_member's_sign": {"agree": 5, "disagree": 0}, "on_each_pair's_order": {"agree": 3, "disagree": 0, "too_close_to_tell": 7}, "mean_difference": 0.088, "mean_absolute_difference_as_percent_of_the_mean_size": 2.4, "mean_absolute_difference_in_changes_between_members_as_percent_of_their_mean_size": null}, "PBEsol against r²SCAN": {"on_each_member's_sign": {"agree": 5, "disagree": 0}, "on_each_pair's_order": {"agree": 3, "disagree": 0, "too_close_to_tell": 7}, "mean_difference": 0.256, "mean_absolute_difference_as_percent_of_the_mean_size": 7.0, "mean_absolute_difference_in_changes_between_members_as_percent_of_their_mean_size": null}, "RPBE against r²SCAN": {"on_each_member's_sign": {"agree": 5, "disagree": 0}, "on_each_pair's_order": {"agree": 1, "disagree": 0, "too_close_to_tell": 9}, "mean_difference": -0.236, "mean_absolute_difference_as_percent_of_the_mean_size": 6.4, "mean_absolute_difference_in_changes_between_members_as_percent_of_their_mean_size": null}, "HSE06 against r²SCAN": {"on_each_member's_sign": {"agree": 5, "disagree": 0}, "on_each_pair's_order": {"agree": 3, "disagree": 0, "too_close_to_tell": 7}, "mean_difference": 0.006, "mean_absolute_difference_as_percent_of_the_mean_size": 0.3, "mean_absolute_difference_in_changes_between_members_as_percent_of_their_mean_size": null}}}]}